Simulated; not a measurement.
{"pair": "Sr–Tc", "atomic_numbers": [38, 43], "series": ["Short-range repulsion between Sr and another atom", "Short-range repulsion between Tc and another atom"], "about": "The energy of two neutral atoms as they're pushed together, over that of the separate atoms in the same method. It sets how an ion scatters and slows in plasma etching, sputtering and implantation. Each value is that of the lowest electronic state found with the nuclei at rest. A real collision can be too fast to stay in that state, and can eject electrons, and in a solid the neighbours change the last few eV.", "method": "All-electron calculations in PySCF, spin-unrestricted, with scalar relativity (spin-free X2C), Gaussian nuclei, density fitting and no spin–orbit coupling. The basis is Dyall's uncontracted all-electron triple-zeta one, to which we added even-tempered diffuse functions, and d and f functions in its gaps. It has no counterpoise correction. Of the functionals, r²SCAN is the main one, and only ωB97M-V has a term for dispersion.", "search": "At each distance r²SCAN searched the spins and the numbers of filled σ, π, δ and φ orbitals, in the like double-zeta basis, with real orbitals and the symmetry C2v. It moved one electron at a time, tried the neighbouring distances' configurations and orbitals, and tried opposite spins on the two atoms. The other methods ranked up to twelve of its configurations within 2 eV of its lowest, in that basis. Its own lowest few and each of theirs were then run in the triple-zeta basis, where each method gives its lowest. They all start from r²SCAN's orbitals, so they can miss a state that it puts higher or lacks, as where Hartree–Fock would part the two spins further, or slide into another of the same symmetry. No solution's stability was tested, so one may be a saddle point, and too high. For each free atom, up to eight within 2 eV were run in every method. A d-block atom was also run from every high-spin filling of its s and d orbitals, and of their hybrids. Under about 100 eV, Hartree–Fock then made a like search of its own for the pair, and gives the lower of its two results. MP2 and CCSD(T) weren't run on that search's states. Since r²SCAN doesn't keep Tc's d⁵s², every method, with MP2 and CCSD(T), was also run under about 15 eV from the free atoms' Hartree–Fock orbitals, with Tc in that state and any spins opposed, and gives its lowest result.", "correlated_methods": "CCSD(T) is unrestricted MP2 in the triple-zeta basis, plus the difference between CCSD(T) and MP2 in the double-zeta one, without its highest empty orbitals. For the pair it's the lowest over the configurations that are lowest in r²SCAN, ωB97M-V or MP2. A run with an amplitude over 0.6 has broken down, and isn't counted, for the pair or for an atom. CCSD(T) also needs the same Hartree–Fock determinant in both bases. So under 100 eV it isn't given where a jump in the difference between their MP2 correlation energies suggests otherwise, as at about 0.2% of points. MP2 and CCSD(T) correlate the outer 35 of the 81 electrons, and are given only at distances where a gap still lies between those and the rest. In MP2 tests of four heavy pairs that freeze shallow shells, that raised the repulsion by up to 4% at 20 to 110 eV, and by up to 16% at a few eV.", "formulas": "ZBL, Kr–C and Molière aren't calculations of this pair. They're the general screened Coulomb formulas that simulators of sputtering and implantation use, with the last two on Firsov's screening length, as in SDTrimSP's manual (Mutzke et al., report IPP 2019-02).", "numerical_checks": "A sample of 89 pairs was searched again, about twice as widely. Atoms with open d shells are the hardest to search, and there is one such atom in 39 of those pairs, and two in 14. Of the sample's 1845 distances, the second search was over 0.05 eV lower at 5 (at worst by 0.08 eV, for Mg–La at 2.2 Å, or 4% of its energy of 2.11 eV), and the first at 4 (at worst by 0.12 eV, for Br–Zr at 2 Å, or 7.1% of its energy of -1.67 eV). At 24 test geometries of 12 pairs, a much finer grid, exact integrals on the same density, and dropping fewer nearly dependent functions each moved r²SCAN's repulsion by at most 0.004 eV, and at most 0.7%.", "lab_check": "This sort of pair hasn't been checked against measurements, which we have only for pairs of noble gases. Pairs of noble gases missed our check against 26 curves of 14 pairs, which were fitted to the scattering of fast beams between 1954 and 1974, and mostly come from one review (Leonas, Sov. Phys. Usp. 15, 266 (1973)). At the middles of those curves, from 0.4 to 78 eV, r²SCAN's closest approach is off by a mean 5.4% (the mark was 5%, the signed mean is +3.7% and the worst 13%), CCSD(T)'s by 5.4% and the ZBL formula's by 9.7%. In its changes between pairs, of a mean 0.61 Å, r²SCAN is off by 21% (the mark was a third), with the right sign in 219 of the 222 over 0.1 Å.", "doubts": ["Some of these results are doubtful; see the notes after them."], "free_atoms_in_r²SCAN": {"Sr": {"spin": 0, "highest_filled_level_eV": -3.58}, "Tc": {"spin": 5, "highest_filled_level_eV": -3.62}}, "energies_eV": [{"distance_Å": 0.3, "r²SCAN": 9962.0, "LDA": 9936.5, "PBE0": 9956.1, "ωB97M-V": 9962.2, "Hartree–Fock": 9978.1, "ZBL": 10141.1, "Kr–C": 9736.6, "Molière": 10291.0}, {"distance_Å": 0.35, "r²SCAN": 6704.4, "LDA": 6684.1, "PBE0": 6700.0, "ωB97M-V": 6705.3, "Hartree–Fock": 6717.2, "ZBL": 6803.4, "Kr–C": 6532.0, "Molière": 7216.4}, {"distance_Å": 0.4, "r²SCAN": 4760.2, "LDA": 4743.2, "PBE0": 4757.2, "ωB97M-V": 4761.2, "Hartree–Fock": 4774.7, "ZBL": 4723.5, "Kr–C": 4523.8, "Molière": 5219.7}, {"distance_Å": 0.45, "r²SCAN": 3381.2, "LDA": 3368.1, "PBE0": 3378.8, "ωB97M-V": 3381.9, "Hartree–Fock": 3391.1, "MP2": 3384.5, "CCSD(T)": 3386.4, "ZBL": 3370.7, "Kr–C": 3214.6, "Molière": 3859.9}, {"distance_Å": 0.5, "r²SCAN": 2415.1, "LDA": 2404.3, "PBE0": 2413.4, "ωB97M-V": 2415.8, "Hartree–Fock": 2423.2, "MP2": 2416.8, "CCSD(T)": 2418.5, "ZBL": 2459.7, "Kr–C": 2333.4, "Molière": 2901.1}, {"distance_Å": 0.6, "r²SCAN": 1336.2, "LDA": 1328.3, "PBE0": 1335.5, "ωB97M-V": 1337.2, "Hartree–Fock": 1344.1, "MP2": 1337.2, "CCSD(T)": 1338.8, "ZBL": 1380.1, "Kr–C": 1294.1, "Molière": 1696.2}, {"distance_Å": 0.7, "r²SCAN": 801.9, "LDA": 795.5, "PBE0": 801.6, "ωB97M-V": 803.1, "Hartree–Fock": 810.2, "MP2": 802.6, "CCSD(T)": 804.6, "ZBL": 816.1, "Kr–C": 756.6, "Molière": 1023.7}, {"distance_Å": 0.8, "r²SCAN": 497.7, "LDA": 492.3, "PBE0": 497.5, "ωB97M-V": 498.8, "Hartree–Fock": 506.1, "MP2": 498.3, "CCSD(T)": 500.3, "ZBL": 501.7, "Kr–C": 459.9, "Molière": 631.4}, {"distance_Å": 0.9, "r²SCAN": 309.2, "LDA": 304.5, "PBE0": 309.0, "ωB97M-V": 310.3, "Hartree–Fock": 317.5, "MP2": 309.4, "CCSD(T)": 311.6, "ZBL": 318.0, "Kr–C": 287.7, "Molière": 395.8}, {"distance_Å": 1.0, "r²SCAN": 192.2, "LDA": 188.4, "PBE0": 192.2, "ωB97M-V": 193.2, "Hartree–Fock": 200.1, "MP2": 192.2, "CCSD(T)": 194.4, "ZBL": 206.7, "Kr–C": 183.9, "Molière": 251.3}, {"distance_Å": 1.1, "r²SCAN": 120.5, "LDA": 117.1, "PBE0": 120.5, "ωB97M-V": 121.5, "Hartree–Fock": 128.2, "MP2": 120.3, "CCSD(T)": 122.4, "ZBL": 137.3, "Kr–C": 119.5, "Molière": 161.1}, {"distance_Å": 1.2, "r²SCAN": 76.03, "LDA": 73.08, "PBE0": 76.06, "ωB97M-V": 76.99, "Hartree–Fock": 83.37, "MP2": 75.77, "CCSD(T)": 77.84, "ZBL": 93.02, "Kr–C": 78.58, "Molière": 104.2}, {"distance_Å": 1.3, "r²SCAN": 48.09, "LDA": 45.5, "PBE0": 48.11, "ωB97M-V": 48.89, "Hartree–Fock": 54.9, "MP2": 47.87, "CCSD(T)": 49.77, "ZBL": 64.13, "Kr–C": 52.2, "Molière": 67.85}, {"distance_Å": 1.4, "r²SCAN": 29.89, "LDA": 27.49, "PBE0": 29.93, "ωB97M-V": 30.66, "Hartree–Fock": 36.56, "MP2": 29.52, "CCSD(T)": 31.43, "ZBL": 44.93, "Kr–C": 34.95, "Molière": 44.44}, {"distance_Å": 1.5, "r²SCAN": 18.2, "LDA": 15.95, "PBE0": 18.28, "ωB97M-V": 18.95, "Hartree–Fock": 24.73, "MP2": 17.71, "CCSD(T)": 19.61, "ZBL": 31.94, "Kr–C": 23.55, "Molière": 29.26}, {"distance_Å": 1.6, "r²SCAN": 10.75, "LDA": 8.644, "PBE0": 10.87, "ωB97M-V": 11.48, "Hartree–Fock": 17.14, "MP2": 10.21, "CCSD(T)": 12.05, "ZBL": 23.02, "Kr–C": 15.95, "Molière": 19.35}, {"distance_Å": 1.8, "r²SCAN": 3.372, "LDA": 1.499, "PBE0": 3.577, "ωB97M-V": 4.074, "Hartree–Fock": 8.69, "MP2": 3.274, "CCSD(T)": 4.533, "ZBL": 12.38, "Kr–C": 7.414, "Molière": 8.56}, {"distance_Å": 2.0, "r²SCAN": 0.602, "LDA": -0.963, "PBE0": 0.779, "ωB97M-V": 1.356, "Hartree–Fock": 4.979, "MP2": 1.416, "CCSD(T)": 1.744, "ZBL": 6.928, "Kr–C": 3.492, "Molière": 3.834}, {"distance_Å": 2.2, "r²SCAN": -0.543, "LDA": -1.753, "PBE0": -0.285, "ωB97M-V": 0.284, "Hartree–Fock": 3.294, "MP2": 0.317, "CCSD(T)": 0.546, "ZBL": 3.998, "Kr–C": 1.662, "Molière": 1.734}, {"distance_Å": 2.4, "r²SCAN": -1.021, "LDA": -1.923, "PBE0": -0.715, "ωB97M-V": -0.125, "Hartree–Fock": 2.425, "MP2": 0.365, "ZBL": 2.363, "Kr–C": 0.798, "Molière": 0.791}], "closest_approach": {"about": "The turning point of a head-on collision with that energy in the centre-of-mass frame, by interpolating each method's energies.", "values": [{"energy_eV": 1, "distance_Å": {"r²SCAN": 1.957, "LDA": 1.827, "PBE0": 1.974, "ωB97M-V": 2.048, "MP2": 2.046, "CCSD(T)": 2.101, "ZBL": 2.742, "Kr–C": 2.338, "Molière": 2.34}, "formulas'_errors_in_%_of_r²SCAN's_distance": {"ZBL": 40.1, "Kr–C": 19.5, "Molière": 19.6}, "of_the_methods_but_Hartree–Fock": {"spread_in_%_of_r²SCAN's_distance": 14.0, "against_ZBL": "all stop the atoms closer together"}}, {"energy_eV": 3, "distance_Å": {"r²SCAN": 1.818, "LDA": 1.736, "PBE0": 1.829, "ωB97M-V": 1.858, "Hartree–Fock": 2.255, "MP2": 1.819, "CCSD(T)": 1.888, "ZBL": 2.308, "Kr–C": 2.041, "Molière": 2.062}, "formulas'_errors_in_%_of_r²SCAN's_distance": {"ZBL": 26.9, "Kr–C": 12.2, "Molière": 13.4}, "of_the_methods_but_Hartree–Fock": {"spread_in_%_of_r²SCAN's_distance": 8.4, "against_ZBL": "all stop the atoms closer together"}}, {"energy_eV": 10, "distance_Å": {"r²SCAN": 1.614, "LDA": 1.577, "PBE0": 1.616, "ωB97M-V": 1.627, "Hartree–Fock": 1.756, "MP2": 1.604, "CCSD(T)": 1.638, "ZBL": 1.872, "Kr–C": 1.721, "Molière": 1.762}, "formulas'_errors_in_%_of_r²SCAN's_distance": {"ZBL": 16.0, "Kr–C": 6.7, "Molière": 9.2}, "of_the_methods_but_Hartree–Fock": {"spread_in_%_of_r²SCAN's_distance": 3.8, "against_ZBL": "all stop the atoms closer together"}}, {"energy_eV": 30, "distance_Å": {"r²SCAN": 1.399, "LDA": 1.383, "PBE0": 1.4, "ωB97M-V": 1.405, "Hartree–Fock": 1.45, "MP2": 1.397, "CCSD(T)": 1.41, "ZBL": 1.519, "Kr–C": 1.439, "Molière": 1.494}, "formulas'_errors_in_%_of_r²SCAN's_distance": {"ZBL": 8.6, "Kr–C": 2.8, "Molière": 6.8}, "of_the_methods_but_Hartree–Fock": {"spread_in_%_of_r²SCAN's_distance": 1.9, "against_ZBL": "all stop the atoms closer together"}}, {"energy_eV": 100, "distance_Å": {"r²SCAN": 1.14, "LDA": 1.133, "PBE0": 1.14, "ωB97M-V": 1.143, "Hartree–Fock": 1.157, "MP2": 1.14, "CCSD(T)": 1.144, "ZBL": 1.181, "Kr–C": 1.142, "Molière": 1.21}, "formulas'_errors_in_%_of_r²SCAN's_distance": {"ZBL": 3.6, "Kr–C": 0.2, "Molière": 6.1}, "of_the_methods_but_Hartree–Fock": {"spread_in_%_of_r²SCAN's_distance": 1.0, "against_ZBL": "all stop the atoms closer together"}}, {"energy_eV": 300, "distance_Å": {"r²SCAN": 0.906, "LDA": 0.903, "PBE0": 0.906, "ωB97M-V": 0.907, "Hartree–Fock": 0.912, "MP2": 0.906, "CCSD(T)": 0.908, "ZBL": 0.913, "Kr–C": 0.891, "Molière": 0.961}, "formulas'_errors_in_%_of_r²SCAN's_distance": {"ZBL": 0.8, "Kr–C": -1.7, "Molière": 6.0}, "of_the_methods_but_Hartree–Fock": {"spread_in_%_of_r²SCAN's_distance": 0.5, "against_ZBL": "all stop the atoms closer together"}}, {"energy_eV": 1000, "distance_Å": {"r²SCAN": 0.656, "LDA": 0.654, "PBE0": 0.655, "ωB97M-V": 0.656, "Hartree–Fock": 0.657, "MP2": 0.656, "CCSD(T)": 0.656, "ZBL": 0.66, "Kr–C": 0.647, "Molière": 0.705}, "formulas'_errors_in_%_of_r²SCAN's_distance": {"ZBL": 0.7, "Kr–C": -1.3, "Molière": 7.5}, "of_the_methods_but_Hartree–Fock": {"spread_in_%_of_r²SCAN's_distance": 0.3, "against_ZBL": "all stop the atoms closer together"}}, {"energy_eV": 3000, "distance_Å": {"r²SCAN": 0.4675, "LDA": 0.4669, "PBE0": 0.4674, "ωB97M-V": 0.4676, "Hartree–Fock": 0.468, "MP2": 0.4674, "CCSD(T)": 0.4675, "ZBL": 0.4681, "Kr–C": 0.4605, "Molière": 0.494}, "formulas'_errors_in_%_of_r²SCAN's_distance": {"ZBL": 0.1, "Kr–C": -1.5, "Molière": 5.7}, "of_the_methods_but_Hartree–Fock": {"spread_in_%_of_r²SCAN's_distance": 0.1, "against_ZBL": "all stop the atoms closer together"}}]}, "momentum_transfer_cross_section": {"about": "The classical scattering integral of 1 − cos θ over the impact area, at that energy in the centre-of-mass frame, by our own quadrature. A calculated curve counts only where it's positive, so the pair's attraction is left out. The nuclear stopping is the energy that the moving atom loses to one at rest, integrated over the impact area, and so is that area times half its loss in a head-on collision. It's for the elements' mean masses, and leaves out electronic stopping.", "values": [{"energy_eV": 100, "area_Å²": {"r²SCAN": 4.66, "LDA": 4.61, "PBE0": 4.66, "ωB97M-V": 4.68, "MP2": 4.65, "ZBL": 5.09, "Kr–C": 4.72, "Molière": 5.22}, "formulas'_errors_in_%_of_r²SCAN's_area": {"ZBL": 9.2, "Kr–C": 1.2, "Molière": 11.9}, "nuclear_stopping": {"Sr on Tc": {"energy_in_the_laboratory_eV": 189, "eV_Å²": {"r²SCAN": 441.0, "ZBL": 481.0}}, "Tc on Sr": {"energy_in_the_laboratory_eV": 212, "eV_Å²": {"r²SCAN": 492.0, "ZBL": 538.0}}}}, {"energy_eV": 300, "area_Å²": {"r²SCAN": 3.03, "LDA": 3.01, "PBE0": 3.03, "ωB97M-V": 3.04, "MP2": 3.03, "ZBL": 3.12, "Kr–C": 2.96, "Molière": 3.4}, "formulas'_errors_in_%_of_r²SCAN's_area": {"ZBL": 2.8, "Kr–C": -2.4, "Molière": 11.9}, "nuclear_stopping": {"Sr on Tc": {"energy_in_the_laboratory_eV": 568, "eV_Å²": {"r²SCAN": 859.0, "ZBL": 883.0}}, "Tc on Sr": {"energy_in_the_laboratory_eV": 635, "eV_Å²": {"r²SCAN": 960.0, "ZBL": 987.0}}}}, {"energy_eV": 1000, "area_Å²": {"r²SCAN": 1.69, "LDA": 1.68, "PBE0": 1.69, "ωB97M-V": 1.69, "MP2": 1.69, "ZBL": 1.69, "Kr–C": 1.62, "Molière": 1.92}, "formulas'_errors_in_%_of_r²SCAN's_area": {"ZBL": 0.2, "Kr–C": -3.9, "Molière": 13.7}, "nuclear_stopping": {"Sr on Tc": {"energy_in_the_laboratory_eV": 1895, "eV_Å²": {"r²SCAN": 1590.0, "ZBL": 1600.0}}, "Tc on Sr": {"energy_in_the_laboratory_eV": 2117, "eV_Å²": {"r²SCAN": 1780.0, "ZBL": 1780.0}}}}, {"energy_eV": 3000, "area_Å²": {"r²SCAN": 0.876, "LDA": 0.874, "PBE0": 0.876, "ωB97M-V": 0.876, "MP2": 0.877, "ZBL": 0.886, "Kr–C": 0.855, "Molière": 1.01}, "formulas'_errors_in_%_of_r²SCAN's_area": {"ZBL": 1.1, "Kr–C": -2.4, "Molière": 14.8}, "nuclear_stopping": {"Sr on Tc": {"energy_in_the_laboratory_eV": 5685, "eV_Å²": {"r²SCAN": 2480.0, "ZBL": 2510.0}}, "Tc on Sr": {"energy_in_the_laboratory_eV": 6352, "eV_Å²": {"r²SCAN": 2770.0, "ZBL": 2810.0}}}}]}, "electronic_states": {"about": "In r²SCAN. The screening is the energy as a share of the bare nuclei's repulsion. The spin is the excess of electrons with one spin over those with the other, or 2S. Where S² is well over S(S + 1), the determinant mixes several spin states, and its spin needn't be the true ground state's. Other methods' spins are given where their lowest configuration's differs. A dipole is positive if the second atom's end is. The next configuration's energy is over the lowest's, and is given only where one that was run lies within 1 eV. It has to differ in its numbers of σ, π, δ or φ electrons, or of doubly filled orbitals.", "values": [{"distance_Å": 0.3, "screening": 0.127, "electrons": "30 σ, 36 π, 12 δ, 3 φ", "spin": 1, "S²": 0.75, "highest_filled_level_eV": -2.16, "dipole_D": -2.12, "starts_tried": 15}, {"distance_Å": 0.35, "screening": 0.0997, "electrons": "31 σ, 36 π, 12 δ, 2 φ", "spin": 1, "S²": 1.75, "highest_filled_level_eV": -2.55, "dipole_D": 2.89, "spin_in_other_methods": {"LDA": 3, "PBE0": 3, "ωB97M-V": 3, "Hartree–Fock": 3}, "next_configuration_eV": 0.68, "starts_tried": 17}, {"distance_Å": 0.4, "screening": 0.0809, "electrons": "32 σ, 36 π, 12 δ, 1 φ", "spin": 1, "S²": 0.75, "highest_filled_level_eV": -2.94, "dipole_D": 4.55, "starts_tried": 18}, {"distance_Å": 0.45, "screening": 0.0647, "electrons": "33 σ, 36 π, 12 δ", "spin": 1, "S²": 0.75, "highest_filled_level_eV": -2.5, "dipole_D": 0.97, "starts_tried": 9}, {"distance_Å": 0.5, "screening": 0.0513, "electrons": "33 σ, 36 π, 12 δ", "spin": 1, "S²": 0.75, "highest_filled_level_eV": -2.71, "dipole_D": 0.94, "starts_tried": 7}, {"distance_Å": 0.6, "screening": 0.0341, "electrons": "33 σ, 36 π, 12 δ", "spin": 1, "S²": 0.75, "highest_filled_level_eV": -3.33, "dipole_D": 0.52, "starts_tried": 6}, {"distance_Å": 0.7, "screening": 0.0239, "electrons": "33 σ, 36 π, 12 δ", "spin": 1, "S²": 0.75, "highest_filled_level_eV": -3.78, "dipole_D": 0.08, "starts_tried": 5}, {"distance_Å": 0.8, "screening": 0.0169, "electrons": "33 σ, 36 π, 12 δ", "spin": 1, "S²": 0.75, "highest_filled_level_eV": -4.3, "dipole_D": -0.56, "starts_tried": 6}, {"distance_Å": 0.9, "screening": 0.0118, "electrons": "33 σ, 36 π, 12 δ", "spin": 1, "S²": 0.76, "highest_filled_level_eV": -5.0, "dipole_D": -0.38, "starts_tried": 6}, {"distance_Å": 1.0, "screening": 0.00817, "electrons": "33 σ, 36 π, 12 δ", "spin": 1, "S²": 0.75, "highest_filled_level_eV": -5.66, "dipole_D": 0.18, "next_configuration_eV": 0.73, "starts_tried": 7}, {"distance_Å": 1.1, "screening": 0.00563, "electrons": "34 σ, 35 π, 12 δ", "spin": 1, "S²": 0.75, "highest_filled_level_eV": -5.09, "dipole_D": 0.27, "next_configuration_eV": 0.85, "starts_tried": 8}, {"distance_Å": 1.2, "screening": 0.00388, "electrons": "34 σ, 35 π, 12 δ", "spin": 1, "S²": 0.75, "highest_filled_level_eV": -4.75, "dipole_D": 0.31, "next_configuration_eV": 0.6, "starts_tried": 10}, {"distance_Å": 1.3, "screening": 0.00266, "electrons": "34 σ, 36 π, 11 δ", "spin": 1, "S²": 0.75, "highest_filled_level_eV": -4.68, "dipole_D": 0.32, "next_configuration_eV": 0.19, "starts_tried": 19}, {"distance_Å": 1.4, "screening": 0.00178, "electrons": "34 σ, 36 π, 11 δ", "spin": 1, "S²": 0.75, "highest_filled_level_eV": -4.29, "dipole_D": -0.17, "next_configuration_eV": 0.73, "starts_tried": 14}, {"distance_Å": 1.5, "screening": 0.00116, "electrons": "34 σ, 36 π, 11 δ", "spin": 1, "S²": 0.75, "highest_filled_level_eV": -3.6, "dipole_D": -0.76, "starts_tried": 14}, {"distance_Å": 1.6, "screening": 0.000731, "electrons": "34 σ, 36 π, 11 δ", "spin": 1, "S²": 0.75, "highest_filled_level_eV": -3.1, "dipole_D": -1.42, "starts_tried": 16}, {"distance_Å": 1.8, "screening": 0.000258, "electrons": "34 σ, 36 π, 11 δ", "spin": 1, "S²": 0.76, "highest_filled_level_eV": -2.5, "dipole_D": -2.76, "spin_in_other_methods": {"Hartree–Fock": 3}, "next_configuration_eV": 0.41, "starts_tried": 20}, {"distance_Å": 2.0, "screening": 5.12e-05, "electrons": "35 σ, 36 π, 10 δ", "spin": 3, "S²": 3.86, "highest_filled_level_eV": -3.42, "dipole_D": -4.88, "next_configuration_eV": 0.51, "starts_tried": 25}, {"distance_Å": 2.2, "screening": -5.07e-05, "electrons": "35 σ, 36 π, 10 δ", "spin": 3, "S²": 4.05, "highest_filled_level_eV": -3.51, "dipole_D": -4.32, "next_configuration_eV": 0.66, "starts_tried": 16}, {"distance_Å": 2.4, "screening": -0.000104, "electrons": "35 σ, 36 π, 10 δ", "spin": 3, "S²": 4.18, "highest_filled_level_eV": -3.49, "dipole_D": -3.72, "spin_in_other_methods": {"Hartree–Fock": 5}, "next_configuration_eV": 0.46, "starts_tried": 18}]}, "convergence_with_the_basis": [{"distance_Å": 0.45, "r²SCAN_eV": {"double_zeta": 3398.7, "triple_zeta": 3381.2, "quadruple_zeta": 3378.4}, "triple_over_quadruple_in_%": 0.1}, {"distance_Å": 0.9, "r²SCAN_eV": {"double_zeta": 310.3, "triple_zeta": 309.2, "quadruple_zeta": 307.9}, "triple_over_quadruple_in_%": 0.4}, {"distance_Å": 1.4, "r²SCAN_eV": {"double_zeta": 30.48, "triple_zeta": 29.89, "quadruple_zeta": 29.71}, "triple_over_quadruple_in_%": 0.6}, {"distance_Å": 1.8, "r²SCAN_eV": {"double_zeta": 3.584, "triple_zeta": 3.372, "quadruple_zeta": 3.278}, "triple_over_quadruple_in_%": 2.9}], "against_VASP": {"about": "How close VASP's PAW files can come. These are other runs than those above: r²SCAN without spin and with Fermi smearing of 0.3 eV, for the pair and its atoms, so that both codes treat spin and occupations alike. The values are free energies. VASP had its PBE-made files, a cubic box of 11 Å and the stated cutoff. Its error is against PySCF with all electrons, and includes those of its frozen cores, its overlapping spheres, its cutoff and its box, and that of PySCF's basis. The box's reached 3.5% in tests with Cs, at 3 eV. VASP's error is given as a percentage only where the all-electron repulsion is over 3 eV. A null is a run that didn't converge or finish, as VASP's may not where its spheres overlap far.", "values": [{"distance_Å": 1.0, "all_electrons_eV": 189.6, "VASP_eV": {"Sr_sv and Tc at 400 eV": 107.5, "Sr_sv and Tc_pv at 400 eV": 190.5, "Sr_sv_GW and Tc_sv_GW at 900 eV": 201.6}, "error_in_%": {"Sr_sv and Tc at 400 eV": -43.3, "Sr_sv and Tc_pv at 400 eV": 0.5, "Sr_sv_GW and Tc_sv_GW at 900 eV": 6.3}}, {"distance_Å": 1.1, "all_electrons_eV": 117.6, "VASP_eV": {"Sr_sv and Tc at 400 eV": 71.14, "Sr_sv and Tc_pv at 400 eV": 127.8, "Sr_sv_GW and Tc_sv_GW at 900 eV": 130.3}, "error_in_%": {"Sr_sv and Tc at 400 eV": -39.5, "Sr_sv and Tc_pv at 400 eV": 8.7, "Sr_sv_GW and Tc_sv_GW at 900 eV": 10.8}}, {"distance_Å": 1.2, "all_electrons_eV": 73.12, "VASP_eV": {"Sr_sv and Tc at 400 eV": 49.42, "Sr_sv and Tc_pv at 400 eV": 83.92, "Sr_sv_GW and Tc_sv_GW at 900 eV": 82.3}, "error_in_%": {"Sr_sv and Tc at 400 eV": -32.4, "Sr_sv and Tc_pv at 400 eV": 14.8, "Sr_sv_GW and Tc_sv_GW at 900 eV": 12.6}}, {"distance_Å": 1.3, "all_electrons_eV": 45.16, "VASP_eV": {"Sr_sv and Tc at 400 eV": 35.05, "Sr_sv and Tc_pv at 400 eV": 53.27, "Sr_sv_GW and Tc_sv_GW at 900 eV": 50.51}, "error_in_%": {"Sr_sv and Tc at 400 eV": -22.4, "Sr_sv and Tc_pv at 400 eV": 18.0, "Sr_sv_GW and Tc_sv_GW at 900 eV": 11.9}}, {"distance_Å": 1.4, "all_electrons_eV": 27.18, "VASP_eV": {"Sr_sv and Tc at 400 eV": 23.65, "Sr_sv and Tc_pv at 400 eV": 32.23, "Sr_sv_GW and Tc_sv_GW at 900 eV": 29.65}, "error_in_%": {"Sr_sv and Tc at 400 eV": -13.0, "Sr_sv and Tc_pv at 400 eV": 18.6, "Sr_sv_GW and Tc_sv_GW at 900 eV": 9.1}}, {"distance_Å": 1.5, "all_electrons_eV": 15.56, "VASP_eV": {"Sr_sv and Tc at 400 eV": 14.65, "Sr_sv and Tc_pv at 400 eV": 18.31, "Sr_sv_GW and Tc_sv_GW at 900 eV": 16.39}, "error_in_%": {"Sr_sv and Tc at 400 eV": -5.9, "Sr_sv and Tc_pv at 400 eV": 17.7, "Sr_sv_GW and Tc_sv_GW at 900 eV": 5.3}}, {"distance_Å": 1.6, "all_electrons_eV": 8.139, "VASP_eV": {"Sr_sv and Tc at 400 eV": 8.167, "Sr_sv and Tc_pv at 400 eV": 9.565, "Sr_sv_GW and Tc_sv_GW at 900 eV": 8.292}, "error_in_%": {"Sr_sv and Tc at 400 eV": 0.3, "Sr_sv and Tc_pv at 400 eV": 17.5, "Sr_sv_GW and Tc_sv_GW at 900 eV": 1.9}}, {"distance_Å": 1.8, "all_electrons_eV": 0.717, "VASP_eV": {"Sr_sv and Tc at 400 eV": 1.108, "Sr_sv and Tc_pv at 400 eV": 1.204, "Sr_sv_GW and Tc_sv_GW at 900 eV": 0.69}}, {"distance_Å": 2.0, "all_electrons_eV": -1.738, "VASP_eV": {"Sr_sv and Tc at 400 eV": -1.467, "Sr_sv and Tc_pv at 400 eV": -1.521, "Sr_sv_GW and Tc_sv_GW at 900 eV": -1.746}}, {"distance_Å": 2.2, "all_electrons_eV": -2.351, "VASP_eV": {"Sr_sv and Tc at 400 eV": -2.241, "Sr_sv and Tc_pv at 400 eV": -2.268, "Sr_sv_GW and Tc_sv_GW at 900 eV": -2.364}}]}, "notes_on_the_results": {"doubts": ["r²SCAN's lowest free Tc atom has a hybrid of s and dz², where Hartree–Fock's and CCSD(T)'s is d⁵s². So their curves end in unlike atoms, and r²SCAN's last few eV are less sure, as are the formulas' errors against them.", "CCSD(T) isn't given at 2.4 Å, where its two bases seem to have ended in unlike determinants.", "At 2, 2.2 Å a coupled-cluster amplitude is over 0.25, so one determinant describes the pair poorly, and MP2 and CCSD(T) are less sure there.", "At 1.6 Å MP2 is over 1.5 eV and over 10% from CCSD(T), so its second order isn't enough there."]}, "run_times": ["a free atom's levels in PySCF, in r²SCAN and then Hartree–Fock, to choose its frozen core, 2 runs (1 atoms): 3 to 6 s each on 16 vCPUs (AMD EPYC).", "all-electron runs of a free atom in PySCF: a search of its configurations in r²SCAN, and then LDA, PBE0, ωB97M-V, Hartree–Fock, MP2 and CCSD(T), 2 runs (1 atoms): 43 to 128 s each on 16 vCPUs (AMD EPYC).", "all-electron runs of the pair at each distance in PySCF: a search of its configurations in r²SCAN, and then LDA, PBE0, ωB97M-V, Hartree–Fock, MP2 and CCSD(T) (2 atoms): 5,797 s on 32 vCPUs (AMD EPYC).", "a search of the pair's configurations, in all-electron Hartree–Fock in PySCF (2 atoms): 3,608 s on 16 vCPUs (AMD EPYC).", "all-electron runs of a free atom in PySCF, from each high-spin filling of its s and d orbitals: r²SCAN, LDA, PBE0, ωB97M-V, Hartree–Fock, MP2 and CCSD(T) (1 atoms): 650 s on 16 vCPUs (Intel Xeon).", "all-electron runs of the pair in PySCF, in each method, from its free atoms' Hartree–Fock orbitals (2 atoms): 3,340 s on 16 vCPUs (AMD EPYC).", "all-electron r²SCAN single points without spin in PySCF, of the pair and its atoms (2 atoms): 189 s on 16 vCPUs (AMD EPYC)."]}